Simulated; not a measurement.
{"formula": "Sc6CrSb2", "space_group": "P-62m", "property": "electric field gradients and quadrupole couplings", "method": {"name": "r²SCAN", "program": "dft", "known_error": "In our tests on 74 crystals, none a known magnet or with a U, 83 quadrupole couplings lay typically 10% from the measured ones, but small ones can be far off, and in four salts with nearly degenerate d orbitals Fe's Mössbauer splittings were mostly 1.6 to 3 times too large."}, "notes": ["The gradients are for atoms at rest. Vzz is the tensor's principal value of largest size. A coupling is the size of eQVzz/h, for the isotope's tabulated quadrupole moment Q (Stone, IAEA, INDC(NDS)-0833, 2021). A site's number counts its element's sites in the structure's order.", "Spin–orbit coupling is left out, which can move the gradients at and beside Sb. In our tests it moved some heavy elements' by next to nothing, and Bi's in Bi₂Se₃ by over half.", "The gradients are those of the magnetic state, whose order, uneven filling of the orbitals or slight distortion can give a site a gradient or an asymmetry that the structure's symmetry forbids. Where it makes a site's atoms differ, the largest is given. An NQR line leaves out the hyperfine field of that order, which would split it.", "The remaining notes are on the crystal's structure and ground state.", "r²SCAN puts the magnetic metals Cr, Fe and Co too low in energy beside many of their compounds, so one that has been made can seem unstable, most of all where that element is among its competing phases.", "r²SCAN can give a metal moments that are too large, or that the real one lacks, and can choose the wrong order."], "caution": "Some of these results are doubtful; see the notes after them.", "structure": {"cell": {"a": 7.618, "c": 4.114}, "sites": [["Sc", "3f", 0.402, 0, 0], ["Sc", "3g", 0.762, 0, 0.5], ["Cr", "1a", 0, 0, 0], ["Sb", "2d", "1/3", "2/3", 0.5]], "relaxed_in": "r²SCAN", "starting_structure": "a calculated one from the Alexandria database"}, "values": {"sites": {"Sc1": {"Vzz_1e21_V_per_m2": -2.95, "asymmetry": 0.34, "isotope": "45Sc", "quadrupole_coupling_size_MHz": 15.7, "highest_NQR_line_MHz": 3.33}, "Sc2": {"Vzz_1e21_V_per_m2": -0.86, "asymmetry": 0.78, "isotope": "45Sc", "quadrupole_coupling_size_MHz": 4.57, "highest_NQR_line_MHz": 0.916}, "Cr": {"Vzz_1e21_V_per_m2": 3.71, "asymmetry": 0.0, "isotope": "53Cr", "quadrupole_coupling_size_MHz": 13.4, "highest_NQR_line_MHz": 6.72}, "Sb": {"Vzz_1e21_V_per_m2": 1.55, "asymmetry": 0.0, "Vzz_axis": "along c", "isotope": "121Sb", "quadrupole_coupling_size_MHz": 20.4, "highest_NQR_line_MHz": 6.11}}}, "ground_state": {"method": "r²SCAN", "program": "dft", "energy_above_hull_meV_per_atom": 7, "magnetic_order": "ferrimagnetic"}, "notes_on_the_results": {"notes": ["By Löwdin's projections, Sb's p orbital along the axis of Vzz holds 1.39 electrons, and the two across it 1.40 each on average. These counts move charge from anions to cations, so they compare only between sites with like neighbours, and to about 0.03 electron. In our tests an imbalance of under 0.2 electron followed the gradient poorly.", "At Sc1, Sc2 and Cr, a coarser mesh of k-points may change the gradient by up to a quarter, or by 0.04 × 10²¹ V/m² where it is small."]}, "run_times": {"this_property": ["r²SCAN single point with electric field gradients, 2 runs (9 atoms, spin-polarised): 62 s (2,420 k-points) and 71 s (1,296 k-points) on 16 vCPUs (AMD EPYC).", "r²SCAN single point (9 atoms, 588 k-points, spin-polarised): 2.9 min on 4 vCPUs (Intel Xeon).", "Together these used 47 vCPU-minutes."]}}